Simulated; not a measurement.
{"formula": "Co6GeB2", "space_group": "Immm", "property": "relaxed structure and formation energy", "method": {"name": "r²SCAN", "program": "dft", "known_error": "On magnetic metals in our tests, it missed measured formation enthalpies by 0.08 eV per atom and volumes by 2% on average. Its competing phases and elements may have used any of our builds. Put on one zero, their energies agreed within 0.13 meV per atom in nine of ten, but about one magnetic run in fifty ended in another state."}, "notes": ["A learned potential took the relaxation's first steps, and DFT finished it. No distortion of lower symmetry was looked for, except any that an order of spins or orbitals brings, so the crystal may be unstable against one.", "The hull is built from a list of measured and predicted phases of these elements, in the same method. Most of those were relaxed by a learned potential and then loosely by DFT, which in a few left the potential's cell as it was.", "In our tests the cohesive energies of 22 transition metals missed by 0.4 eV per atom on average, and a compound carries its elements' errors in proportion.", "The states at the Fermi level are averaged over about 0.1 eV.", "A label such as Co1 counts that element's sites, in the structure's order.", "Our list of phases has no other structure of this formula, so none was compared.", "r²SCAN puts the magnetic metals Cr, Fe and Co too low in energy beside many of their compounds, so one that has been made can seem unstable, most of all where that element is among its competing phases. In our tests, the formation energies of CoSb, Co₂P, Zr₂Co, HfCo₂, FeGe, FeSi and Cr₃Si lay about 0.1 to 0.2 eV per atom above measured ones, but those of Pt's alloys with Cr or Fe (CrPt₃, FePt, FePt₃ and Fe₃Pt) lay about as far below.", "r²SCAN can give a metal moments that are too large, or that the real one lacks, and can choose the wrong order."], "structure": {"cell": {"a": 6.674, "b": 6.845, "c": 7.577}, "sites": [["Co", "8l", 0, 0.2045, 0.239], ["Co", "8m", 0.304, 0, 0.318], ["Co", "8n", 0.2944, 0.19, 0], ["Ge", "2a", 0, 0, 0], ["Ge", "2c", 0.5, 0.5, 0], ["B", "4g", 0, 0.3555, 0], ["B", "4j", 0.5, 0, 0.1175]], "relaxed_in": "r²SCAN", "before_relaxation": {"source": "a calculated one from the Alexandria database", "space_group": "Immm", "cell": {"a": 6.723, "b": 6.892, "c": 7.55}, "sites": [["Co", "8l", 0, 0.2066, 0.2405], ["Co", "8m", 0.3056, 0, 0.3192], ["Co", "8n", 0.2923, 0.1906, 0], ["Ge", "2a", 0, 0, 0], ["Ge", "2c", 0.5, 0.5, 0], ["B", "4g", 0, 0.3573, 0], ["B", "4j", 0.5, 0, 0.1181]]}}, "values": {"formation_energy_eV_per_atom": -0.087, "energy_above_hull_meV_per_atom": 64, "cohesive_energy_eV_per_atom": 5.04, "band_gap_eV": 0.0, "states_at_fermi_level_per_eV_per_atom": 0.69, "unenhanced_sommerfeld_coefficient_mJ_per_K2_per_mol_of_atoms": 1.62, "density_g_per_cm3": 8.59, "volume_Å3_per_atom": 9.62, "magnetic_order": "ferromagnetic", "kind_of_order_is_decided_in_this_method": true, "net_moment_μB_per_formula_unit": 7.25, "dimensions_of_bonding": 3, "is_polar": false, "nearest_neighbours_Å": {"B–B": 1.78, "Co–B": 2.0, "Co–Ge": 2.29}, "neighbours": {"Co1": "2 B at 2.08 and 2.30 Å, 2 Ge at 2.29 and 2.42 Å and 9 Co at 2.45 to 2.80 Å", "Co2": "3 B (1 at 2.00 and 2 at 2.14 Å), 10 Co at 2.45 to 2.76 Å and 1 Ge at 2.45 Å", "Co3": "3 B (2 at 2.09 and 1 at 2.27 Å), 2 Ge at 2.36 and 2.53 Å and 10 Co at 2.51 to 2.74 Å", "Ge1": "8 Co (4 at 2.29 and 4 at 2.36 Å) and 2 B at 2.43 Å", "Ge2": "12 Co (4 at 2.42, 4 at 2.45 and 4 at 2.53 Å) [icosahedron]", "B1": "1 B at 1.98 Å, 8 Co (2 at 2.08, 4 at 2.14 and 2 at 2.27 Å) and 1 Ge at 2.43 Å", "B2": "1 B at 1.78 Å and 8 Co (2 at 2.00, 4 at 2.09 and 2 at 2.30 Å)"}, "shortest_distances_of_other_pairs_Å": {"Ge–Ge": 3.79}, "lowest_mixture_of_other_formulas": [{"formula": "CoB", "space_group": "Pnma", "share_of_atoms": 0.444, "formation_energy_eV_per_atom": -0.287, "structure_is_from": "the Materials Project"}, {"formula": "Co", "share_of_atoms": 0.333}, {"formula": "CoGe", "space_group": "Pnma", "share_of_atoms": 0.222, "formation_energy_eV_per_atom": -0.104, "structure_is_by_analogy": true}], "energy_above_that_mixture_meV_per_atom": 64}, "notes_on_the_results": {"notes": ["The formation energy is relative to ferromagnetic fcc Co (lower in r²SCAN than its usual form), diamond Ge and α-rhombohedral B."]}, "run_times": {"relaxation_and_ground_state": ["The learned potential PET-OMat, first guess at the structure, which DFT may not use (18 atoms): 14 s on 4 vCPUs (AMD EPYC).", "r²SCAN single point, 10 runs: from 15 s (18 atoms, 4×4×4 k-mesh, spin-polarised) to 6.3 min (36 atoms, 128 k-points, spin-polarised, light settings) on 4 vCPUs, summing to 24 min.", "r²SCAN single point, 4 runs (spin-polarised, light settings): from 24 s (36 atoms, 128 k-points) to 99 s (18 atoms, 256 k-points) on 16 vCPUs, summing to 3.3 min.", "r²SCAN single point (36 atoms, 128 k-points, spin-polarised, light settings): 5 s on one H100 GPU.", "r²SCAN relaxation, 3 runs (spin-polarised, 6 steps): from 40 s (18 atoms, 6×6×6 k-mesh) to 98 s (36 atoms, 120 k-points) on 16 vCPUs, summing to 3.3 min.", "r²SCAN single point, with its SCF unconverged (18 atoms, 256 k-points, spin-polarised, light settings): 7.9 min on 4 vCPUs (Intel Xeon Platinum 8488C).", "r²SCAN single point, with its SCF unconverged, 4 runs (36 atoms, 128 k-points, spin-polarised, light settings): 3.4 to 7.5 min each on 16 vCPUs (AMD EPYC), summing to 21 min.", "r²SCAN single point, 4 runs (18 atoms, 256 k-points, spin-polarised, light settings): 88 s to 4.4 min each on 16 vCPUs, summing to 10 min.", "r²SCAN single point, 4 runs (36 atoms, 128 k-points, spin-polarised, light settings): 4.1 to 16 min each on 32 vCPUs, summing to 45 min.", "r²SCAN single point (36 atoms, 128 k-points, spin-polarised, light settings): 2.9 min on one H100 GPU.", "r²SCAN single point with band energies (18 atoms, 8×8×8 k-mesh, bands at 244 k-points, spin-polarised): 34 s on 16 vCPUs (AMD EPYC).", "Together these used 36 vCPU-hours and 3.0 min of an H100."]}}